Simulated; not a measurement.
{"formula": "Rh6Zn5Al", "space_group": "Cmmm", "property": "optical response and colour of a metal", "method": {"name": "r²SCAN", "program": "dft", "known_error": "In our tests on 21 metals, its reflectance near 633 nm missed the measured one by 4 percentage points in the median, but by 19 to 28 in copper, TiN and AuAl₂, and in an earlier test by 38 in VN."}, "notes": ["The spectrum is that of independent particles, without local fields or spin–orbit coupling. The free electrons' damping isn't calculated, but taken as 0.1 eV. The transitions between bands are smeared by 0.1 eV, and their lifetimes, which would smooth peaks and dips, are left out.", "A reflectance is a flat surface's at normal incidence, and the colour is that of its mirror reflection in daylight. They and ε are means over polarisations. The film is free-standing and has that mean ε, and the sunlight is AM1.5G. The sphere is far smaller than the wavelength, and a value for a range is a mean over photon energy. The dip is the lowest clear local minimum from 390 to 750 nm, and its place is only rough.", "The lowest plasmon is taken as the first energy at which ε₁ rises through zero with an ε₂ under 2, or under 5 if that zero is sharp. The strongest peak of energy loss can lie far higher. Over 8 eV ε₁ often grazes zero, so the plasmon can be many eV wide, and another zero could have counted. Its energy hasn't been tested against measurement."], "structure": {"cell": {"a": 4.215, "b": 12.647, "c": 5.972}, "sites": [["Rh", "4k", 0, 0, 0.2535], ["Rh", "8n", 0, 0.335, 0.2513], ["Zn", "2b", 0.5, 0, 0], ["Zn", "4i", 0, 0.1668, 0], ["Zn", "4j", 0, 0.1683, 0.5], ["Al", "2c", 0.5, 0, 0.5]], "relaxed_in": "r²SCAN", "starting_structure": "a calculated one from the Alexandria database"}, "values": {"unscreened_plasma_energy_of_free_electrons_eV": 6.55, "least_unscreened_plasma_energy_over_polarisations_eV": 6.41, "polarisation_of_plasmon_and_onset": "none, as they are those of the mean ε", "lowest_plasmon_eV": 16.2, "interband_onset_eV": null, "reflectance_percent": {"450 nm": 50, "550 nm": 47, "633 nm": 46, "650 nm": 46}, "permittivity_at_633_nm": {"ε1": -0.44, "ε2": 12}, "dip_in_reflectance": {"wavelength_nm": 590, "reflectance_percent": 46}, "interband_ε2": {"0.5 eV": 29, "0.75 eV": 16, "1 eV": 13, "1.25 eV": 11, "1.5 eV": 9.4, "2 eV": 12, "3 eV": 12, "5 eV": 4.1}, "plasmonic_quality_−ε1/ε2_at_633_nm": 0.04, "colour_CIELAB": {"L*": 74, "a*": -1, "b*": -3, "C*": 3}, "sunlight_absorbed_by_an_opaque_piece_percent": 37, "daylight_through_a_10_nm_film_percent": 32, "width_of_hyperbolic_range_eV": 0.0, "absorption_of_a_small_sphere_in_water_um2_per_um3": {"400 to 700 nm": 20, "700 to 1350 nm": 7.7}, "mean_interband_ε2_from_800_to_2500_nm": 14}, "ground_state": {"method": "r²SCAN", "program": "dft", "energy_above_hull_meV_per_atom": 0, "magnetic_order": "none"}, "notes_on_the_results": {"notes": ["The free electrons' plasma energy is 6.55 eV (6.8 along a, 6.4 along b and 6.5 along c). The mean ε₁ first rises through zero at 2.03 eV, but with an ε₂ of 13 that is too damped to count as a plasmon. The lowest zero that is sharp, or has little loss, is the plasmon at 16.20 eV.", "Up to 8 eV, the mean ε₂ of the transitions between bands has local peaks of 15 at 2.4 eV and 8.4 at 5.9 eV. It is already over 1 at 0.3 eV, the lowest energy that is looked at, so no onset is given. A clear window, in which it stays under 1 just above the plasmon, is looked for only where the plasmon lies under 5 eV.", "Between 0.5 and 5 eV, a small sphere of it in water absorbs with its most prominent peak at 4.48 eV, where its cross-section for each volume is 74 μm² per μm³ and ε is −0.86 + 5.0i. The sphere's plasmon needs ε₁ near −3.5 and a small ε₂.", "From 2.35 eV to 2.40 eV, ε₁ is negative for one polarisation and positive for another. But to count as hyperbolic it has to be larger in size than ε₂ in both, and no such range is 0.05 eV wide. Within that stretch it comes nearest at 2.37 eV, where ε is −0.27 + 15i along a, 0.18 + 15i along b and 0.32 + 15i along c."]}, "run_times": {"this_property": ["r²SCAN single point with independent-particle optics (12 atoms, 420 k-points, 210-point k-mesh for the optics, 166 bands, k·p interpolation between the k-points): 3.0 min on 4 vCPUs (AMD EPYC)."]}}